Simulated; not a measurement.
{"formula": "LiIrPt2", "space_group": "Cmmm", "property": "plasma frequency and Fermi velocity", "method": {"name": "r²SCAN", "program": "The DFT code and BoltzTraP2 26.3.1", "known_error": "In our tests on 28 metals, its plasma frequencies missed the measured ones by 13% in the median and were mostly too high, most of all in the magnets Fe and FeSn, at 1.7 and 2.6 times the measured."}, "notes": ["BoltzTraP2 interpolated the bands from 553 irreducible k-points. The sums over the Fermi surface are at 300 K, without spin–orbit coupling. The plasma frequency is Drude's, unscreened. All electrons are taken to have one mean free path λ, which isn't calculated. Correlations that make electrons heavier are left out."], "values": {"plasma_frequency_eV": 7.38, "rms_fermi_velocity_1e5_m_per_s": 7.63, "resistivity_times_mean_free_path_1e-16_ohm_m2": 7.27, "lowest_plasma_frequency_eV": 6.52, "highest_plasma_frequency_eV": 8.57, "resistivity_times_mean_free_path_along_best_axis_1e-16_ohm_m2": 5.68, "resistivity_times_mean_free_path_along_worst_axis_1e-16_ohm_m2": 8.99}, "structure": {"cell": {"a": 5.433, "b": 7.651, "c": 2.703}, "sites": [["Li", "2a", 0, 0, 0], ["Ir", "2b", 0.5, 0, 0], ["Pt", "4f", 0.25, 0.25, 0.5]], "relaxed_in": "r²SCAN", "starting_structure": "a calculated one from the Alexandria database"}, "ground_state": {"method": "r²SCAN", "program": "dft", "energy_above_hull_meV_per_atom": 0, "magnetic_order": "none"}, "notes_on_the_results": {"notes": ["The plasma frequency is 8.57 eV along c, 6.88 along a and 6.52 along b, with a root mean square of 7.38. On their own k-mesh, these sums have 0.50 states per eV and atom at the Fermi level.", "The resistivity times λ is 5.68 × 10⁻¹⁶ Ω m² along c, 7.96 along a and 8.99 along b, with a harmonic mean of 7.27."]}, "run_times": {"this_property": ["r²SCAN single point with band energies, 3 runs (4 atoms, 784 k-points): from 6 s (bands at 230 k-points) to 7 s (bands at 320 k-points) on 4 vCPUs (AMD EPYC), summing to 20 s.", "BoltzTraP2, band interpolation and Boltzmann transport, 2 runs (4 atoms, 8 bands): 13 s (230 irreducible k-points) and 14 s (553 irreducible k-points) on 4 vCPUs (AMD EPYC).", "Together these used 3.1 vCPU-minutes."]}}